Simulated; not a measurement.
{"formula": "C7H4O2SZn", "space_group": "C2/c", "property": "band gap under pressure", "method": {"name": "r²SCAN+rVV10, from cells of slightly less and more volume with the shape and atoms relaxed, at 0 K", "program": "dft", "known_error": "In our tests of r²SCAN on nine mostly stiff crystals without moments, the gap's dE/d ln V was on average 1.0 eV from the measured one and its dE/dP 7 meV per GPa, though a soft crystal's error per GPa can be many times that."}, "notes": ["Its molecules, chains or layers are only weakly bound to one another, so the modulus, and any slope per GPa, is rough.", "The remaining notes are on the crystal's structure and ground state.", "The gap in r²SCAN+rVV10 is typically 20 to 30% too narrow, by our tests."], "values": {"gap_slope_with_pressure_meV_per_GPa": -170, "gap_slope_with_log_volume_eV": 1.78, "least_direct_gap_slope_with_log_volume_eV": 1.8, "hydrostatic_bulk_modulus_GPa": 10.5}, "structure": {"cell": {"a": 27.081, "b": 7.484, "c": 6.904, "beta": 91.53}, "sites": [["Zn", "8f", 0.2192, 0.0364, 0.1378], ["H", "8f", 0.0067, 0.196, 0.4424], ["H", "8f", 0.036, 0.5121, 0.4302], ["H", "8f", 0.0668, 0.0507, 0.9145], ["H", "8f", 0.1251, 0.4268, 0.8991], ["C", "8f", 0.0456, 0.226, 0.4268], ["C", "8f", 0.0618, 0.4021, 0.4206], ["C", "8f", 0.0792, 0.087, 0.4103], ["C", "8f", 0.1117, 0.4369, 0.402], ["C", "8f", 0.1295, 0.1197, 0.3877], ["C", "8f", 0.1461, 0.2986, 0.3851], ["C", "8f", 0.1984, 0.3556, 0.3666], ["O", "8f", 0.2106, 0.4921, 0.9311], ["O", "8f", 0.2307, 0.2589, 0.288], ["S", "8f", 0.1671, 0.0749, 0.8706]], "relaxed_in": "r²SCAN+rVV10", "starting_structure": "a measured one from the Crystallography Open Database"}, "ground_state": {"method": "r²SCAN+rVV10", "program": "dft", "energy_above_hull_meV_per_atom": 228, "band_gap_eV": 2.93, "magnetic_order": "none"}, "notes_on_the_results": {"notes": ["With 2% less and more volume (steps of 0.02 in ln V), and the shape and atoms relaxed, the pressure changes by +0.23 and −0.19 GPa, which is a bulk modulus of 10.5 GPa. Each 1% of volume changes a by 0.15%, b by 0.51% and c by 0.36%, and the angles too.", "The r²SCAN+rVV10 gap changes by −35 meV when squeezed and by +36 meV when stretched, so dE/d ln V is 1.78 eV and dE/dP is −170.0 meV per GPa.", "The least direct gap changes by −35 meV when squeezed and by +37 meV when stretched, so its dE/d ln V is 1.80 eV and its dE/dP is −172.2 meV per GPa."]}, "run_times": {"this_property": ["r²SCAN+rVV10 relaxation in a fixed cell, 9 runs (60 atoms, 60 k-points): from 17 s (1 step) to 78 s (8 steps) on 16 vCPUs (AMD EPYC), summing to 6.8 min.", "r²SCAN+rVV10 single point with band energies, 3 runs (60 atoms, 12 k-points): from 19 s (bands at 26 k-points) to 23 s (bands at 39 k-points) on 16 vCPUs (AMD EPYC), summing to 63 s.", "Together these used 2.1 vCPU-hours."]}}